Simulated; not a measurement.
{"formula": "CsRe(PO4)2", "space_group": "P-3", "property": "orbital make-up of the electronic states", "method": {"name": "r²SCAN, with Löwdin's projections of the states", "program": "our DFT code", "known_error": "In our tests on 61 crystals, our DFT code and VASP agreed within 0.05 eV on a centre and 1 point on a share nine times in ten, but another choice of orbitals often changes a share by 10 to 60% of itself, and typically moves a centre by 0.1 eV, or by 0.3 for an early metal's d and 0.7 for a metal's p."}, "notes": ["Our DFT code projects the states on free atoms' orbitals, made orthogonal by Löwdin's method, and our own script averages over energy, so counts and shares are approximate.", "A shell's centre is the mean energy of the middle 80% of its filled states, over all its element's atoms, and its marks are the means around their 10% and 90% points. Its count includes its share of the bonds, so a formally empty shell has one too.", "What a shell has below the lowest energy that is counted, as in the 2s bands of N, O and F, is left out, so its count can be short.", "Energies are from the valence-band top, and states are counted down to −12 eV, or −17 for Cs 5p. A shell may have gaps between its marks, so its centre is a mean and needn't be a level. Weight in a distant band can pull a mark far out, and the centre too.", "The shares of the highest filled and the lowest empty state are means over any states that are degenerate with them. Those within 0.3 eV can differ, since a flatter band nearby can outweigh that state.", "The rest of the states lies in shells that aren't named, such as most elements' outer s, or in no orbital, as between the atoms. Most metals' empty p shells aren't projected on, so their neighbours' counts and shares take in part of that weight.", "The empty d shell of Cs isn't projected on, so the other atoms' shares take in part of that weight.", "These states are calculated without spin–orbit coupling, which would split Cs 5p and Re 5d.", "The remaining notes are on the crystal's structure and ground state.", "The magnetic orders were compared without spin–orbit coupling, which is strong on Re, and can change which is lowest.", "r²SCAN can choose the wrong magnetic order, or give one to a crystal that really has none."], "caution": "The crystal's structure or ground state is in some doubt; see the notes after the results.", "values": {"filled_shells": {"Cs 5p": {"electrons_per_atom": 6.0, "centre_eV": -6.82, "lower_mark_eV": -7.1, "upper_mark_eV": -5.9}, "Re 5d": {"electrons_per_atom": 4.3, "centre_eV": -4.76, "lower_mark_eV": -9.7, "upper_mark_eV": -0.1}, "P 3p": {"electrons_per_atom": 1.1, "centre_eV": -6.62, "lower_mark_eV": -9.2, "upper_mark_eV": -3.0}, "O 2p": {"electrons_per_atom": 5.0, "centre_eV": -4.51, "lower_mark_eV": -8.6, "upper_mark_eV": -2.0}}, "shares_within_0.3_eV_of_the_valence_band_top_percent": {"Re 5d": 57, "O 2p": 38, "P 3p": 2, "the rest": 4}, "shares_within_0.3_eV_of_the_conduction_band_bottom_percent": {"Re 5d": 59, "O 2p": 36, "P 3p": 2, "the rest": 3}, "shares_of_the_highest_filled_state_percent": {"Re 5d": 54, "O 2p": 41, "P 3p": 1, "the rest": 4}, "shares_of_the_lowest_empty_state_percent": {"Re 5d": 62, "O 2p": 30, "P 3p": 4, "the rest": 4}}, "structure": {"cell": {"a": 4.88, "c": 9.211}, "sites": [["Cs", "1a", 0, 0, 0], ["Re", "1b", 0, 0, 0.5], ["P", "2d", "1/3", "2/3", 0.3122], ["O", "2d", "1/3", "2/3", 0.1514], ["O", "6g", 0.0632, 0.3492, 0.3754]], "relaxed_in": "r²SCAN", "starting_structure": "a calculated one, made by putting other elements into a structure from the Materials Project or the Crystallography Open Database and relaxing it with the learned potential PET-OMat"}, "ground_state": {"method": "r²SCAN", "program": "our DFT code", "energy_above_hull_meV_per_atom": 20, "magnetic_order": "antiferromagnetic", "kind_of_order_is_decided_in_this_method": false}, "notes_on_the_results": {"notes": ["The highest energy at which Cs 5p holds most of the states is −6.61 eV, with no empty range between that and the next filled states.", "The remaining notes are on the crystal's structure and ground state.", "The magnetic order is undecided, since the lowest states are too close to rank with confidence.", "The gap depends on the order: in r²SCAN and on the same k-points, another state, with a net moment of 2.0 μB per formula unit, has no gap.", "Without a U, the gap in r²SCAN of a compound with moments on an open d shell can be several times too narrow."]}, "run_times": {"this_property": ["Our DFT code, r²SCAN single point with density of states (24 atoms, 96 k-points, 504-point k-mesh for the density of states, spin-polarised): 1.9 min on 16 vCPUs (Intel Xeon)."]}}